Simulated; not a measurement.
{"formula": "CaLaRhPt", "space_group": "Amm2", "property": "plasma frequency and Fermi velocity", "method": {"name": "r²SCAN", "program": "The DFT code and BoltzTraP2 26.3.1", "known_error": "In our tests on 28 metals, its plasma frequencies missed the measured ones by 13% in the median and were mostly too high, most of all in the magnets Fe and FeSn, at 1.7 and 2.6 times the measured."}, "notes": ["BoltzTraP2 interpolated the bands from 6786 irreducible k-points. The sums over the Fermi surface are at 300 K, without spin–orbit coupling. The plasma frequency is Drude's, unscreened. All electrons are taken to have one mean free path λ, which isn't calculated. Correlations that make electrons heavier are left out."], "values": {"plasma_frequency_eV": 1.57, "rms_fermi_velocity_1e5_m_per_s": 3.56, "resistivity_times_mean_free_path_1e-16_ohm_m2": 78.3, "lowest_plasma_frequency_eV": 1.1, "highest_plasma_frequency_eV": 2.21, "resistivity_times_mean_free_path_along_best_axis_1e-16_ohm_m2": 42.0, "resistivity_times_mean_free_path_along_worst_axis_1e-16_ohm_m2": 144}, "structure": {"cell": {"a": 4.21, "b": 3.984, "c": 11.1}, "sites": [["Ca", "2a", 0, 0, 0], ["La", "2b", 0.5, 0, 0.2809], ["Rh", "2a", 0, 0, 0.7221], ["Pt", "2b", 0.5, 0, 0.5587]], "relaxed_in": "r²SCAN", "starting_structure": "a calculated one from the Alexandria database"}, "ground_state": {"method": "r²SCAN", "program": "dft", "energy_above_hull_meV_per_atom": 47, "magnetic_order": "none"}, "notes_on_the_results": {"notes": ["The plasma frequency is 2.21 eV along a, 1.13 along b and 1.10 along c, with a root mean square of 1.57. On their own k-mesh, these sums have 0.17 states per eV and atom at the Fermi level.", "The resistivity times λ is 42.0 × 10⁻¹⁶ Ω m² along a, 132 along b and 144 along c, with a harmonic mean of 78.3."]}, "run_times": {"this_property": ["r²SCAN single point with band energies, 6 runs (4 atoms, 480 k-points): from 19 s (bands at 342 k-points) to 30 s (bands at 156 k-points) on 4 vCPUs, summing to 2.5 min.", "r²SCAN single point with band energies, 5 runs (4 atoms, 480 k-points): from 14 s (bands at 968 k-points) to 27 s (bands at 2,262 k-points) on 16 vCPUs (AMD EPYC), summing to 1.7 min.", "BoltzTraP2, band interpolation and Boltzmann transport, 4 runs (4 atoms, 3 bands): from 3 s (156 irreducible k-points) to 32 s (2,412 irreducible k-points) on 4 vCPUs (AMD EPYC), summing to 45 s.", "BoltzTraP2, band interpolation and Boltzmann transport (4 atoms, 3 bands, 6,786 irreducible k-points): 2.6 min on 32 vCPUs (AMD EPYC).", "Together these used 2.1 vCPU-hours."]}}